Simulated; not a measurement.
{"formula": "Cs3CoCl5", "space_group": "I4/mcm", "property": "orbital make-up of the electronic states", "method": {"name": "r²SCAN+U+rVV10 (U = 2.3 eV on Co), with Löwdin's projections of the states", "program": "our DFT code", "known_error": "In our tests on eleven compounds of Cr to Ni, VASP's U, which acts on other orbitals than our DFT code's, gave the d states 1 to 9 points more of the valence edge, in one made the lowest empty state another band's, and moved the d states' centre up by up to 0.4 eV and the anion's p down by up to 0.6 in the five where those were compared, while another choice of orbitals often changes a share by 10 to 60% of itself."}, "notes": ["Our DFT code projects the states on free atoms' orbitals, made orthogonal by Löwdin's method, and our own script averages over energy, so counts and shares are approximate.", "A shell's centre is the mean energy of the middle 80% of its filled states, over all its element's atoms, and its marks are the means around their 10% and 90% points. Its count includes its share of the bonds, so a formally empty shell has one too.", "Energies are from the valence-band top, and states are counted down to −12 eV, or −17 for Cs 5p and Cl 3p. A shell may have gaps between its marks, so its centre is a mean and needn't be a level. Weight in a distant band can pull a mark far out, and the centre too.", "The U lowers the filled states of the shell that it acts on and raises the empty ones, so these figures depend on its size.", "The shares of the highest filled and the lowest empty state are means over any states that are degenerate with them. Those within 0.3 eV can differ, since a flatter band nearby can outweigh that state.", "The rest of the states lies in shells that aren't named, such as most elements' outer s, or in no orbital, as between the atoms. Most metals' empty p shells aren't projected on, so their neighbours' counts and shares take in part of that weight.", "The empty d shell of Cs isn't projected on, so the other atoms' shares take in part of that weight.", "These states are calculated without spin–orbit coupling, which would split Cs 5p.", "The remaining notes are on the crystal's structure and ground state.", "In our tests on five chlorides and bromides, the gap in r²SCAN with a U was up to 1.5 eV too narrow.", "r²SCAN+U+rVV10 can choose the wrong magnetic order, or give one to a crystal that really has none."], "caution": "The crystal's structure or ground state is in some doubt; see the notes after the results.", "values": {"filled_shells": {"Cs 5p": {"electrons_per_atom": 6.0, "centre_eV": -6.28, "lower_mark_eV": -6.5, "upper_mark_eV": -5.9}, "Co 3d": {"electrons_per_atom": 7.2, "centre_eV": -2.78, "lower_mark_eV": -4.5, "upper_mark_eV": -0.3}, "Cl 3p": {"electrons_per_atom": 5.7, "centre_eV": -1.36, "lower_mark_eV": -3.1, "upper_mark_eV": -0.2}}, "shares_within_0.3_eV_of_the_valence_band_top_percent": {"Cl 3p": 80, "Co 3d": 16, "the rest": 3}, "shares_within_0.3_eV_of_the_conduction_band_bottom_percent": {"Co 3d": 84, "Cl 3p": 10, "the rest": 6}, "shares_of_the_highest_filled_state_percent": {"Cl 3p": 78, "Co 3d": 19, "the rest": 2}, "shares_of_the_lowest_empty_state_percent": {"Co 3d": 82, "Cl 3p": 8, "the rest": 11}, "other_spins_edge_below_the_valence_band_top_eV": 0.06, "other_spins_edge_above_the_conduction_band_bottom_eV": 1.58, "top_and_bottom_have_opposite_spins": false}, "structure": {"cell": {"a": 9.081, "c": 14.465}, "sites": [["Cs", "4a", 0, 0, 0.25], ["Cs", "8h", 0.1609, 0.6609, 0], ["Co", "4b", 0, 0.5, 0.25], ["Cl", "4c", 0, 0, 0], ["Cl", "16l", 0.1429, 0.6429, 0.3423]], "relaxed_in": "r²SCAN+U+rVV10 (U = 2.3 eV on Co)", "starting_structure": "a measured one from the Crystallography Open Database"}, "ground_state": {"method": "r²SCAN+U+rVV10", "program": "our DFT code", "energy_above_hull_meV_per_atom": 0, "magnetic_order": "ferromagnetic", "kind_of_order_is_decided_in_this_method": false}, "notes_on_the_results": {"notes": ["The highest energy at which Cs 5p holds most of the states is −6.03 eV, and the next band begins 1.50 eV above that.", "The remaining notes are on the crystal's structure and ground state.", "The magnetic order is undecided, since the lowest states are too close to rank with confidence.", "The gap depends on the order: in r²SCAN+U+rVV10 and on the same k-points, another state, with opposed spins and no net moment, has a gap that is 0.09 eV wider.", "The electrons with a U may settle in several states, and this is the lowest that a search found in this cell."]}, "run_times": {"this_property": ["Our DFT code, r²SCAN+U+rVV10 single point with density of states (18 atoms, 4×4×4 k-mesh, 8×8×8 k-mesh for the density of states, spin-polarised): 81 s on 16 vCPUs (AMD EPYC)."]}}